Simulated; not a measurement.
{"material": "amorphous SiO₂/largely crystalline HfO₂ with an oxide layer of 75% V and 25% Ca", "family": "dipole layers between amorphous silica and largely crystalline hafnia", "design": {"dopant": "Ca", "codopant": "V", "share": 75}, "added_cations_1e14_per_cm2": {"Ca": 1.81, "V": 5.44}, "method": "Learned potentials made this structure. NEP89 quenched the two films, and PET-MAD relaxed them, and then, with every mass set to 25 u, melted the middle of the stack at 5000 K, held it at 3200 K for 4.5 ps, cooled it to 1400 K in 9 ps and then to 100 K, and relaxed it. r²SCAN at 500 eV (PAW, Γ point, dipole correction) then relaxed it for up to 12 steps, towards 0.12 eV/Å. Atoms tagged 0 stayed where the potentials put them, and those tagged 2 moved as one body. The undoped stacks' and crystalline oxides' values were calculated beforehand in the DFT code, with the same PAW files. A threshold shift is the vacuum step of a blank, which is the same stack with a layer of HfO₂, less this stack's.", "check_against_measurements": "This method missed its check: for six elements, differences between mean shifts were 0.32 V off, where 0.25 was allowed and predicting no change gives 0.44. That supports a large change's direction, and not its size. The other quantities are unchecked. No measured shift was compared for Ca. No measured shift was compared for V.", "limits": "There is no silicon channel, gate metal or fixed charge, and the layer was put at the interface by hand. The potentials have no explicit long-range electrostatics. PET-MAD's energies favour large dipoles more than r²SCAN's do, so it probably exaggerates differences between layers. The slab's free faces can set its gap. The melt's height is fixed by an assumed volume for each oxide, which the added thickness mostly repeats.", "note": "This is one small glass. Its step scatters from glass to glass by 0.6 to 1.2 V, depending on the layer, so only the mean of many is a prediction. A state's shares are as the DFT code divides it among the atoms, and another division would give other shares.", "zero_of_the_shifts": "The blank only adds HfO₂ to HfO₂, which should shift nothing, yet its vacuum step lies 0.26 ± 0.05 V from that of the stack with no layer, for an unknown cause. So the zero of these shifts is unsure by about that much, and those from the blank were mostly more negative than the measured ones.", "threshold_shift_of_all_cells_V": {"mean": -0.392, "standard_error": 0.072, "cells": 125, "mean_from_the_stack_with_no_layer": -0.116}, "r2SCAN": {"vacuum_step_hafnia_less_silica_eV": -0.748, "slab_gap_eV": 2.311, "highest_filled_state_shares": {"O": 0.95, "Si": 0.0, "Hf": 0.05, "V": 0.0, "Ca": 0.0}, "lowest_empty_state_shares": {"O": 0.26, "Si": 0.0, "Hf": 0.02, "V": 0.72, "Ca": 0.0}, "threshold_shift_V": -1.251, "largest_force_left_eV_per_angstrom": 1.005, "dopants": {"Ca": {"effective_coordination_number": 5.18, "oxygen_bond_angstrom": 2.334, "share_of_its_oxygens_on_Si": 0.09, "share_of_its_oxygens_on_Hf": 0.45}, "V": {"effective_coordination_number": 3.64, "oxygen_bond_angstrom": 1.701, "share_of_its_oxygens_on_Si": 0.19, "share_of_its_oxygens_on_Hf": 0.48}}, "Si_O_Si_bridges": 46, "oxygens_on_one_Si": 4, "O_O_bonds": 0}, "HSE06_on_that_structure": {"vacuum_step_hafnia_less_silica_eV": -0.809, "slab_gap_eV": 3.471}, "structure_from_the_learned_potentials": {"cell_angstrom": [10.5, 10.5, 30.0], "elements": "O O O O Si O O Si O O O Si O O Si O O Si O O O O O O O O O O Si O Si O Si O O Si O Si O O O O Si O Si O O Si O O Si Si Si O O Si O O O O O Si Si O Si Si O Si Si Si O O O O O O O O O O O Hf Hf O Hf Hf O O O O O O O O O O O O O Hf O Hf O Hf O O O Hf O O O O Hf O O O O O Hf O Hf O Hf Hf Hf Hf Hf Hf Hf Hf O O O Hf Hf O O Hf O O O Hf O Hf O O V O O V O O O O O O O Ca Ca V O V O O O V O V O", "tags": "1011110101001111001100110100100110001000100101010101011100000001010010011121111122212121112221212222221212111222111122121121111121221222222211121111111111111111111111111", "positions_angstrom": [[0.883, 1.946, 9.999], [8.316, 8.392, 5.602], [6.443, 3.15, 10.198], [0.683, 10.342, 12.347], [0.912, 1.319, 12.958], [7.552, 7.327, 12.065], [6.318, 6.711, 5.423], [3.814, 1.798, 11.883], [1.421, 1.264, 5.677], [6.366, 0.546, 10.387], [6.534, 1.057, 6.102], [5.37, 5.598, 6.115], [4.432, 9.333, 10.303], [4.486, 5.01, 9.67], [8.743, 7.596, 10.964], [10.361, 2.388, 12.336], [9.181, 1.003, 5.743], [1.27, 0.757, 8.974], [6.116, 10.295, 15.006], [8.68, 1.569, 10.503], [0.269, 9.429, 5.878], [5.67, 9.144, 5.91], [4.754, 7.261, 11.669], [3.222, 7.281, 9.428], [2.613, 5.385, 7.718], [6.971, 2.029, 12.532], [7.86, 4.992, 8.279], [8.038, 2.604, 7.46], [5.314, 4.172, 10.786], [3.978, 0.631, 5.878], [2.709, 4.539, 6.334], [9.033, 6.286, 10.092], [3.66, 8.052, 10.792], [3.137, 3.019, 6.631], [5.168, 0.045, 8.175], [8.206, 8.943, 8.502], [1.169, 9.854, 9.811], [0.126, 0.5, 6.261], [1.202, 4.577, 5.742], [2.591, 0.856, 8.047], [2.385, 1.834, 12.598], [9.595, 8.329, 7.923], [6.825, 8.054, 6.184], [6.177, 5.117, 11.836], [2.78, 1.459, 6.546], [3.838, 1.306, 10.316], [8.992, 4.563, 5.94], [6.084, 6.673, 12.351], [10.44, 6.802, 5.949], [4.71, 0.7, 12.699], [10.389, 5.257, 6.422], [0.932, 9.163, 11.281], [3.793, 6.082, 8.559], [10.182, 8.144, 11.485], [9.643, 3.882, 10.232], [7.136, 1.841, 10.938], [3.939, 5.173, 5.446], [8.042, 10.459, 7.936], [7.034, 8.044, 7.813], [0.086, 0.824, 7.873], [4.993, 6.322, 7.515], [9.786, 8.22, 6.308], [7.77, 4.099, 6.93], [8.141, 8.821, 10.082], [9.235, 4.966, 9.149], [4.933, 0.223, 9.75], [6.305, 4.276, 6.271], [5.329, 0.082, 6.552], [10.023, 2.426, 10.756], [7.97, 1.132, 6.825], [10.423, 5.112, 8.057], [4.341, 3.34, 11.802], [4.581, 7.121, 20.858], [1.999, 6.866, 20.167], [5.796, 7.081, 24.523], [2.049, 0.082, 20.777], [9.885, 10.262, 20.782], [2.456, 1.875, 18.98], [4.98, 0.133, 20.665], [5.705, 5.154, 16.215], [8.558, 1.83, 22.76], [1.838, 8.827, 24.149], [4.425, 0.078, 23.05], [4.48, 10.392, 17.33], [9.672, 3.58, 23.05], [5.75, 5.37, 20.463], [5.837, 5.324, 22.567], [5.224, 2.34, 14.637], [5.179, 8.332, 18.708], [10.102, 7.154, 20.981], [8.238, 7.076, 24.575], [2.986, 0.077, 24.574], [3.31, 5.328, 22.761], [7.526, 0.579, 17.304], [0.545, 7.08, 24.521], [5.008, 2.018, 18.738], [5.796, 3.577, 24.524], [0.588, 8.826, 22.564], [2.986, 3.577, 24.577], [1.838, 5.327, 24.149], [8.237, 0.077, 24.573], [7.09, 8.826, 24.15], [10.062, 4.916, 18.637], [1.839, 1.825, 24.149], [9.591, 6.834, 16.78], [0.587, 5.328, 22.563], [6.572, 2.95, 16.687], [0.99, 8.786, 20.469], [7.143, 6.799, 20.435], [3.309, 1.829, 22.76], [8.56, 8.827, 22.76], [8.558, 5.328, 22.759], [6.204, 8.486, 20.436], [7.868, 1.55, 19.842], [1.806, 3.843, 20.553], [6.933, 3.948, 19.557], [8.237, 3.579, 24.577], [5.836, 1.819, 22.567], [3.47, 7.196, 18.741], [0.586, 1.819, 22.565], [1.195, 1.955, 20.52], [4.833, 3.576, 21.028], [7.089, 1.826, 24.151], [3.556, 0.281, 19.061], [6.162, 9.546, 17.204], [0.601, 5.413, 20.423], [9.059, 0.078, 18.976], [8.844, 3.365, 19.28], [4.424, 3.579, 23.053], [5.98, 2.013, 20.418], [2.986, 7.077, 24.574], [5.837, 8.825, 22.567], [10.387, 8.81, 18.611], [9.675, 0.078, 23.048], [7.089, 5.327, 24.151], [3.309, 8.828, 22.76], [0.546, 3.579, 24.519], [4.424, 7.079, 23.05], [5.796, 0.079, 24.523], [0.545, 0.078, 24.521], [10.294, 1.853, 19.065], [4.83, 3.72, 17.596], [9.131, 3.153, 17.136], [9.675, 7.078, 23.048], [3.255, 3.577, 16.69], [8.473, 4.923, 15.296], [0.713, 0.069, 15.931], [7.897, 1.819, 14.786], [4.528, 5.367, 18.801], [5.451, 6.736, 15.731], [5.786, 6.549, 13.933], [0.508, 4.596, 15.865], [6.659, 7.77, 16.312], [0.644, 1.178, 14.54], [1.654, 6.795, 17.575], [4.061, 7.224, 16.511], [7.41, 9.399, 19.067], [6.692, 4.064, 14.176], [1.339, 2.854, 17.28], [9.588, 4.974, 16.508], [9.884, 0.396, 16.9], [7.909, 2.023, 16.421], [9.74, 3.696, 20.983], [1.981, 0.586, 16.769], [0.819, 8.79, 15.833], [0.394, 7.799, 17.236], [2.547, 8.995, 18.935], [5.97, 1.09, 13.93], [2.306, 8.356, 11.615]]}, "structure_after_r2SCAN": {"cell_angstrom": [10.5, 10.5, 30.0], "elements": "O O O O Si O O Si O O O Si O O Si O O Si O O O O O O O O O O Si O Si O Si O O Si O Si O O O O Si O Si O O Si O O Si Si Si O O Si O O O O O Si Si O Si Si O Si Si Si O O O O O O O O O O O Hf Hf O Hf Hf O O O O O O O O O O O O O Hf O Hf O Hf O O O Hf O O O O Hf O O O O O Hf O Hf O Hf Hf Hf Hf Hf Hf Hf Hf O O O Hf Hf O O Hf O O O Hf O Hf O O V O O V O O O O O O O Ca Ca V O V O O O V O V O", "tags": "1011110101001111001100110100100110001000100101010101011100000001010010011121111122212121112221212222221212111222111122121121111121221222222211121111111111111111111111111", "positions_angstrom": [[0.93, 1.99, 9.951], [8.316, 8.392, 5.602], [6.515, 3.187, 10.377], [0.705, 10.356, 12.336], [0.917, 1.35, 12.901], [7.632, 7.374, 12.08], [6.318, 6.711, 5.423], [3.82, 1.943, 11.874], [1.421, 1.264, 5.677], [6.4, 0.564, 10.363], [6.534, 1.057, 6.102], [5.37, 5.598, 6.115], [4.439, 9.364, 10.309], [4.572, 5.041, 9.652], [8.787, 7.615, 10.953], [10.324, 2.357, 12.267], [9.181, 1.003, 5.743], [1.27, 0.757, 8.974], [6.673, 11.134, 15.101], [8.746, 1.577, 10.296], [0.269, 9.429, 5.878], [5.67, 9.144, 5.91], [4.813, 7.38, 11.779], [3.262, 7.261, 9.486], [2.613, 5.385, 7.718], [7.387, 1.749, 12.515], [7.86, 4.992, 8.279], [8.038, 2.604, 7.46], [5.368, 4.27, 10.846], [3.978, 0.631, 5.878], [2.709, 4.539, 6.334], [9.029, 6.304, 10.068], [3.706, 8.071, 10.832], [3.137, 3.019, 6.631], [5.168, 0.045, 8.175], [8.206, 8.943, 8.502], [1.192, 9.865, 9.813], [0.126, 0.5, 6.261], [1.202, 4.577, 5.742], [2.591, 0.856, 8.047], [2.354, 1.913, 12.482], [9.595, 8.329, 7.923], [6.825, 8.054, 6.184], [6.188, 5.237, 11.902], [2.78, 1.459, 6.546], [3.904, 1.347, 10.345], [8.992, 4.563, 5.94], [6.151, 6.78, 12.441], [10.44, 6.802, 5.949], [4.744, 1.034, 12.867], [10.389, 5.257, 6.422], [0.973, 9.175, 11.286], [3.793, 6.082, 8.559], [10.238, 8.139, 11.446], [9.664, 3.92, 10.251], [7.254, 1.807, 10.901], [3.939, 5.173, 5.446], [8.042, 10.459, 7.936], [7.034, 8.044, 7.813], [0.086, 0.824, 7.873], [4.993, 6.322, 7.515], [9.786, 8.22, 6.308], [7.77, 4.099, 6.93], [8.169, 8.838, 10.079], [9.235, 4.966, 9.149], [4.956, 0.248, 9.753], [6.305, 4.276, 6.271], [5.329, 0.082, 6.552], [10.053, 2.438, 10.685], [7.97, 1.132, 6.825], [10.423, 5.112, 8.057], [4.276, 3.485, 11.751], [5.626, 7.97, 21.031], [3.039, 7.653, 20.45], [6.868, 7.915, 24.702], [3.114, 0.892, 21.003], [10.967, 11.193, 20.92], [3.204, 2.398, 18.952], [6.028, 0.924, 20.882], [6.764, 6.046, 16.579], [9.631, 2.664, 22.939], [2.911, 9.66, 24.328], [5.497, 0.912, 23.229], [5.434, 11.214, 17.551], [10.744, 4.414, 23.229], [6.787, 6.212, 20.656], [6.909, 6.158, 22.746], [5.858, 3.133, 14.301], [6.184, 9.082, 18.809], [11.138, 7.972, 21.155], [9.31, 7.91, 24.754], [4.058, 0.911, 24.752], [4.382, 6.162, 22.94], [8.568, 1.263, 17.14], [1.617, 7.913, 24.7], [5.814, 2.842, 19.035], [6.868, 4.411, 24.704], [1.66, 9.66, 22.743], [4.059, 4.411, 24.756], [2.91, 6.161, 24.328], [9.31, 0.911, 24.752], [8.163, 9.66, 24.329], [10.96, 5.748, 18.824], [2.911, 2.659, 24.328], [10.505, 7.657, 16.944], [1.659, 6.162, 22.742], [7.156, 3.576, 16.628], [2.02, 9.563, 20.664], [8.171, 7.646, 20.571], [4.381, 2.663, 22.94], [9.633, 9.661, 22.939], [9.63, 6.162, 22.938], [7.212, 9.32, 20.56], [8.786, 2.344, 19.926], [2.759, 4.557, 20.554], [7.843, 4.745, 19.66], [9.309, 4.413, 24.756], [6.909, 2.653, 22.746], [4.444, 7.96, 18.969], [1.658, 2.652, 22.744], [2.102, 2.683, 20.624], [5.864, 4.421, 21.226], [8.161, 2.66, 24.33], [4.534, 1.052, 19.311], [7.063, 10.331, 17.282], [1.6, 6.196, 20.575], [10.054, 0.895, 19.122], [9.785, 4.212, 19.455], [5.496, 4.412, 23.232], [6.958, 2.821, 20.616], [4.059, 7.911, 24.754], [6.909, 9.659, 22.746], [11.343, 9.552, 18.863], [10.747, 0.912, 23.227], [8.162, 6.161, 24.33], [4.381, 9.661, 22.939], [1.618, 4.413, 24.698], [5.496, 7.913, 23.229], [6.869, 0.912, 24.702], [1.618, 0.912, 24.7], [11.171, 2.736, 19.176], [5.788, 4.536, 17.873], [9.737, 4.056, 17.322], [10.747, 7.912, 23.227], [4.183, 4.566, 17.01], [9.292, 5.837, 15.439], [1.606, 0.745, 15.966], [8.96, 3.005, 14.858], [5.511, 6.188, 19.058], [6.116, 7.409, 15.85], [6.05, 6.811, 14.063], [1.275, 5.304, 16.004], [7.234, 8.668, 16.057], [0.757, 1.27, 14.487], [2.518, 7.469, 17.952], [4.793, 7.83, 16.757], [8.37, 10.256, 19.147], [7.39, 4.778, 14.557], [2.286, 3.616, 17.334], [10.387, 5.797, 16.656], [11.068, 1.128, 17.219], [8.68, 2.866, 16.453], [10.715, 4.531, 21.164], [2.942, 1.67, 16.143], [1.959, 9.498, 16.15], [1.343, 8.535, 17.499], [3.527, 9.77, 19.118], [6.147, 1.582, 13.835], [2.351, 8.39, 11.644]]}, "run_times": ["melt and quench of 2 cells with the learned potential PET-MAD, 64 runs (169 atoms): 3,159 to 12,857 s each on 4 vCPUs (AMD EPYC, Intel Xeon).", "r²SCAN relaxation, 128 runs (169 atoms): 112 to 1,063 s each on 16 vCPUs (AMD EPYC, Intel Xeon).", "HSE06 single point, 4 runs (169 atoms): 953 to 1,256 s each on 16 vCPUs (AMD EPYC, Intel Xeon)."]}